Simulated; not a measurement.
{"material": "VSi₂ on InGaP₂(001)", "family": "semiconductors under one contact", "design": {"semiconductor": "InGaP2", "face": "(001)", "contact": "VSi2"}, "name": "VSi₂ on InGaP₂(001)", "semiconductor": "InGaP2", "semiconductor_face": "(001)", "contact": "VSi2", "contact_structure": "CrSi₂ type", "contact_space_group": "P6_222", "spin": "none, so any magnetic order is left out", "terminating_element": null, "segregated_element": null, "method": "Periodic cells of alternating semiconductor and contact, each with two interfaces and its own orientation of the contact, which takes the strain. The learned potential PET-MAD chose each cell's endings and arrangement. Our DFT code then relaxed all but the semiconductor's middle in r²SCAN (PAW, 480 eV). A barrier joins r²SCAN's Fermi level to the bulk's HSE06 band edges through the electrostatic potential in that middle, with spin–orbit coupling in the valence edge. It and the interface energy are means of the cell's two interfaces. The interface energy is against the bulk semiconductor and the strained contact, whose strain energy is the learned potential's, at the chemical potentials given, which are in the middle of any range that is left free, and against the pure element for any added atoms. That with no reservoir has each cell at the potentials that favour it least, of those that the two crystals allow with the difference between the two mixed elements held as given. A relaxation has settled once its forces are under 0.12 eV/Å and the next step promises under 0.03 eV, or once they are under 0.35 eV/Å and two steps have gained under 0.03 eV.", "check_against_measurements": {"summary": "The calculated electron barriers were compared with 84 published values, for cleanly laid metals and a few silicides on 16 semiconductors, and their difference between two semiconductors under one contact was 0.42 eV off (root mean square), or 0.38 eV without two partly finished cases. Diamond, SiC, GaN and ZnO were then set aside, as their barriers had been 0.6 to 1.2 eV off in separate checks of changing the contact, and on the other eleven it was 0.30 eV off, against 0.58 eV for predicting none, with barriers that were 0.16 eV too low on average, and nearly 0.4 eV on ZnS, ZnTe and CdTe. The difference between two contacts on one III–V crystal was worse than predicting none, and so was that between two nitrides or other such compounds on Si or Ge. On Ge, counting a later comparison, six of the seven contacts that were calculated under 0.35 eV measure 0.49 to 0.60. The ordered alloys, InAs, GaSb, AlSb, AlP, BP, BAs, BeTe, CdSe, the polar faces of CdS, compound contacts on any of these but Si and Ge, hole barriers, interface energies and the effect of changing the face are unchecked.", "properties": {"electron barrier": {"bar": "missed, with an error in a change of 0.42 eV, against a bar of 0.40 and 1.50 for predicting no change, once two partly finished cases are counted", "least_change_taken_as_resolved": "0.45 eV"}}, "failed": {"a barrier's change between two contacts on one III–V crystal": "an error in a change of 0.22 eV, against a bar of 0.40 and 0.17 for predicting no change", "a barrier's change between two nitrides or other such compounds on Si or Ge": "an error in a change of 0.36 eV, against a bar of 0.40 and 0.26 for predicting no change"}}, "notes": ["every interface is clean and at 0 K; the search lets the outer 3 to 4 Å of each crystal mix, which for a reactive metal can take up most or all of the contact, as that may be only 11 Å thick", "the search is short and can miss the lowest arrangement, and the barriers have no image lowering or band bending", "the k-mesh is shifted to leave out the zone's centre, so states at a band's very edge aren't sampled; a negative barrier means that the Fermi level lies in the band, and its size is rough", "VASP supplied the band edges' small steps from the k-mesh to the true extrema, and the spin–orbit shift", "the two mixed elements' chemical potentials differ as the energies of formation of InP and GaP do, or as nearly as the contact allows", "InGaP₂ is an ordered crystal, which stands for the alloy with equal parts"], "caution": "Some of these results are doubtful; see the notes after them.", "electron_barrier_eV": 0.7, "hole_barrier_eV": 1.03, "hse06_band_gap_eV": 1.73, "interface_energy_J_per_m2": 1.48, "interface_energy_with_no_reservoir_J_per_m2": 1.74, "values_are": "means over the cells", "cells_without_a_result": 0, "barrier_standard_error_eV": 0.12, "barrier_standard_error_is": "from the difference between a cell's two interfaces", "chemical_potentials_against_the_elements_eV": {"In": -0.35, "Ga": -0.64, "P": -0.35, "V": -0.7, "Si": -0.35}, "cells": [{"contact_face": "(0001)", "contact_strains_percent": [6.0, 2.0], "area_angstrom2": 96.1, "formula": "Ga24In24P54Si79V41", "electron_barrier_eV": 0.77, "hole_barrier_eV": 0.96, "interface_energy_J_per_m2": 1.39, "rough_electron_barriers_at_the_semiconductors_upper_and_lower_faces_from_the_field_in_its_middle_eV": [0.48, 1.06], "k_mesh": [4, 2, 1], "largest_force_eV_per_angstrom": 0.103, "relaxation_settled": true, "thickest_mixed_layer_angstrom": 0.2, "contact_atoms": 120, "contact_atoms_over_3.6_angstrom_from_the_semiconductors": 86, "structure_from_the_learned_potential": {"lattice_angstrom": [[-8.004, 0.0, 0.0], [-4.002, -12.006, 0.0], [3.885, 4.811, 40.705]], "species": ["V", "V", "V", "V", "Si", "Si", "Si", "Si", "Si", "Si", "Si", "V", "Si", "Si", "Si", "Si", "Si", "Si", "Si", "Si", "Si", "Si", "Si", "V", "V", "V", "V", "P", "V", "Si", "P", "P", "P", "P", "In", "In", "In", "In", "In", "In", "P", "P", "P", "P", "P", "P", "Ga", "Ga", "Ga", "Ga", "Ga", "Ga", "P", "P", "P", "P", "P", "P", "In", "In", "In", "In", "In", "In", "P", "P", "P", "P", "P", "P", "Ga", "Ga", "Ga", "Ga", "Ga", "Ga", "P", "P", "P", "P", "P", "P", "In", "In", "In", "In", "In", "In", "P", "P", "P", "P", "P", "P", "Ga", "Ga", "Ga", "Ga", "Ga", "Ga", "P", "P", "P", "P", "P", "P", "In", "In", "In", "In", "In", "In", "P", "P", "P", "P", "P", "P", "Ga", "Ga", "Ga", "Ga", "Ga", "Ga", "P", "P", "P", "V", "P", "P", "P", "P", "Si", "Si", "V", "Si", "Si", "Si", "V", "Si", "Si", "Si", "Si", "Si", "V", "V", "V", "V", "Si", "V", "Si", "V", "Si", "Si", "Si", "Si", "V", "Si", "Si", "V", "Si", "Si", "Si", "Si", "Si", "Si", "Si", "Si", "Si", "Si", "Si", "Si", "V", "V", "V", "V", "V", "V", "V", "V", "V", "V", "Si", "Si", "Si", "Si", "Si", "Si", "Si", "Si", "Si", "Si", "Si", "Si", "Si", "Si", "Si", "Si", "Si", "Si", "Si", "Si", "V", "V", "V", "V", "V", "Si", "Si", "Si", "Si", "Si", "Si", "Si", "Si", "Si", "Si", "V", "V", "V", "V", "V"], "cartesian_positions_angstrom": [[-5.905, -8.77, -14.743], [-9.903, -11.229, -14.744], [-1.898, -1.591, -14.706], [-9.898, -6.396, -14.706], [-3.24, -8.79, -14.712], [-4.566, -11.214, -14.709], [-4.558, -6.392, -14.695], [-7.257, -11.25, -14.706], [-8.55, -8.735, -14.703], [-4.552, -1.55, -14.692], [-3.234, -4.037, -14.683], [-5.889, -3.997, -14.673], [-7.231, -1.617, -14.682], [-7.24, -6.419, -14.676], [-8.559, -3.958, -14.661], [-11.199, -10.987, -12.7], [-4.608, -9.025, -12.7], [-7.182, -9.018, -12.689], [-8.622, -10.959, -12.69], [-3.194, -1.822, -12.66], [-3.198, -6.183, -12.662], [-8.567, -1.882, -12.647], [-8.565, -6.08, -12.641], [-5.881, -1.797, -12.622], [-5.883, -6.189, -12.622], [-9.919, -8.845, -12.636], [-5.912, -11.146, -12.635], [-4.586, -3.991, -12.601], [-1.951, -3.993, -12.518], [-7.235, -3.985, -12.504], [-7.92, -7.617, -11.162], [-3.954, -0.386, -11.154], [-7.904, -0.372, -11.143], [-3.944, -7.613, -11.136], [-5.971, -10.244, -10.012], [-9.979, -9.762, -10.012], [-2.003, -2.541, -9.918], [-2.017, -5.459, -9.918], [-6.016, -5.728, -9.897], [-6.012, -2.262, -9.892], [-7.98, -10.002, -8.399], [-3.98, -9.997, -8.394], [-3.993, -5.916, -8.314], [-8.039, -5.925, -8.324], [-8.034, -2.074, -8.317], [-3.984, -2.074, -8.316], [-7.996, -7.997, -7.072], [-8.023, -4.001, -6.942], [-3.994, -7.992, -7.068], [-4.01, -3.994, -6.936], [-7.993, -12.005, -7.071], [0.01, 0.003, -7.069], [-9.996, -8.005, -5.743], [-2.01, -4.003, -5.663], [-5.996, -7.997, -5.746], [-6.016, -4.002, -5.675], [-9.995, -12.014, -5.747], [-5.993, -12.006, -5.742], [-10.005, -10.005, -4.164], [-2.001, -6.003, -4.164], [-6.003, -10.005, -4.164], [-6.003, -6.003, -4.164], [-6.003, -2.001, -4.164], [-2.001, -2.001, -4.164], [-8.004, -10.005, -2.616], [-8.004, -6.003, -2.616], [-4.002, -10.005, -2.616], [-4.002, -6.003, -2.616], [-4.002, -2.001, -2.616], [-8.004, -2.001, -2.616], [-8.004, -8.004, -1.308], [-8.004, -4.002, -1.308], [-4.002, -8.004, -1.308], [-4.002, -4.002, -1.308], [-8.004, -12.006, -1.308], [0.0, 0.0, -1.308], [-10.005, -8.004, 0.0], [-2.001, -4.002, 0.0], [-6.003, -8.004, 0.0], [-6.003, -4.002, 0.0], [-10.005, -12.006, 0.0], [-6.003, -12.006, 0.0], [-10.005, -10.005, 1.549], [-2.001, -6.003, 1.549], [-6.003, -10.005, 1.549], [-6.003, -6.003, 1.549], [-6.003, -2.001, 1.549], [-2.001, -2.001, 1.549], [-8.004, -10.005, 3.098], [-8.004, -6.003, 3.098], [-4.002, -10.005, 3.098], [-4.002, -6.003, 3.098], [-4.002, -2.001, 3.098], [-8.004, -2.001, 3.098], [-8.004, -8.004, 4.406], [-8.004, -4.002, 4.406], [-4.002, -8.004, 4.406], [-4.002, -4.002, 4.406], [-8.004, -12.006, 4.406], [0.0, 0.0, 4.406], [-10.01, -7.996, 5.739], [-2.002, -4.016, 5.727], [-5.997, -8.034, 5.723], [-6.002, -4.017, 5.708], [-10.01, -11.96, 5.703], [-5.996, -12.032, 5.707], [-5.965, -1.972, 7.182], [-6.045, -6.026, 7.248], [-2.024, -2.013, 7.264], [-5.993, -10.051, 7.262], [-9.995, -5.998, 7.299], [-10.027, -9.985, 7.305], [-7.951, -2.077, 8.735], [-7.987, -10.052, 8.792], [-4.051, -5.927, 8.818], [-4.037, -1.94, 8.806], [-7.992, -6.046, 8.876], [-4.029, -10.054, 8.882], [-4.083, -7.869, 10.108], [-7.959, -0.216, 10.114], [-7.991, -8.112, 10.118], [-4.089, -3.897, 10.132], [-7.93, -4.002, 10.135], [-7.984, -11.976, 10.169], [-2.005, -3.818, 11.317], [-10.034, -8.603, 11.344], [-5.906, -11.846, 11.41], [-3.955, -10.004, 11.56], [-5.992, -0.112, 11.609], [-6.062, -7.904, 11.624], [-6.009, -3.884, 11.689], [-2.041, -5.944, 11.808], [-7.401, -8.807, 13.501], [-8.613, -11.173, 13.503], [-6.028, -1.675, 13.516], [-8.622, -6.403, 13.52], [-3.428, -6.368, 13.546], [-4.683, -8.747, 13.545], [-6.016, -6.316, 13.554], [-0.658, -1.613, 13.557], [-11.333, -11.268, 13.555], [-3.376, -1.604, 13.584], [-4.595, -4.002, 13.618], [-7.448, -4.009, 13.62], [-5.993, -11.264, 13.62], [-10.028, -8.8, 13.639], [-2.017, -3.908, 13.668], [-6.02, -8.781, 15.626], [-7.356, -1.577, 15.632], [-10.008, -11.194, 15.627], [-4.685, -1.607, 15.632], [-10.02, -6.382, 15.648], [-7.362, -6.341, 15.652], [-7.376, -11.183, 15.65], [-3.388, -8.764, 15.655], [-8.644, -8.8, 15.653], [-6.02, -3.987, 15.666], [-4.64, -11.214, 15.655], [-4.69, -6.398, 15.665], [-2.007, -1.582, 15.675], [-3.366, -3.961, 15.711], [-8.672, -4.003, 15.711], [-2.692, -7.588, 17.714], [-6.692, -5.189, 17.726], [-2.68, -2.772, 17.738], [-6.693, -0.381, 17.706], [-6.691, -9.988, 17.706], [-5.346, -7.593, 17.716], [-9.354, -5.2, 17.735], [-5.337, -2.779, 17.721], [-1.332, -0.375, 17.724], [-9.343, -9.988, 17.709], [-8.018, -7.588, 17.724], [-4.02, -5.191, 17.741], [-8.011, -2.776, 17.74], [-4.015, -0.385, 17.721], [-4.013, -9.987, 17.727], [-10.018, -8.791, 19.783], [-6.017, -6.391, 19.786], [-2.015, -3.985, 19.79], [-6.016, -1.581, 19.784], [-6.016, -11.186, 19.786], [-7.369, -8.821, 19.786], [-3.366, -6.422, 19.792], [-7.369, -4.012, 19.794], [-3.371, -1.604, 19.796], [-11.369, -11.217, 19.79], [-8.661, -6.364, 19.794], [-4.665, -3.954, 19.795], [-0.662, -1.55, 19.795], [-8.664, -11.157, 19.786], [-4.664, -8.761, 19.791], [-7.369, -6.371, 21.869], [-3.368, -3.964, 21.869], [-7.368, -1.556, 21.868], [-7.37, -11.166, 21.872], [-3.368, -8.776, 21.868], [-8.664, -8.823, 21.869], [-4.661, -6.412, 21.867], [-8.664, -4.011, 21.87], [-4.662, -1.602, 21.871], [-4.66, -11.215, 21.873], [-6.018, -8.798, 21.877], [-10.017, -6.392, 21.874], [-6.018, -3.984, 21.876], [-2.013, -1.579, 21.878], [-10.016, -11.189, 21.876], [-2.689, -7.597, 23.924], [-6.694, -5.185, 23.927], [-2.701, -2.768, 23.925], [-6.693, -0.381, 23.934], [-6.696, -10.001, 23.946], [-5.336, -7.602, 23.921], [-9.346, -5.191, 23.929], [-5.342, -2.778, 23.927], [-1.333, -0.376, 23.945], [-9.334, -10.001, 23.945], [-8.017, -7.602, 23.942], [-4.018, -5.188, 23.939], [-8.018, -2.781, 23.938], [-4.014, -0.381, 23.955], [-4.012, -10.0, 23.958]]}, "structure_relaxed_in_r2scan": {"lattice_angstrom": [[-8.004, 0.0, 0.0], [-4.002, -12.006, 0.0], [3.885, 4.813, 40.745]], "species": ["V", "V", "V", "V", "Si", "Si", "Si", "Si", "Si", "Si", "Si", "V", "Si", "Si", "Si", "Si", "Si", "Si", "Si", "Si", "Si", "Si", "Si", "V", "V", "V", "V", "P", "V", "Si", "P", "P", "P", "P", "In", "In", "In", "In", "In", "In", "P", "P", "P", "P", "P", "P", "Ga", "Ga", "Ga", "Ga", "Ga", "Ga", "P", "P", "P", "P", "P", "P", "In", "In", "In", "In", "In", "In", "P", "P", "P", "P", "P", "P", "Ga", "Ga", "Ga", "Ga", "Ga", "Ga", "P", "P", "P", "P", "P", "P", "In", "In", "In", "In", "In", "In", "P", "P", "P", "P", "P", "P", "Ga", "Ga", "Ga", "Ga", "Ga", "Ga", "P", "P", "P", "P", "P", "P", "In", "In", "In", "In", "In", "In", "P", "P", "P", "P", "P", "P", "Ga", "Ga", "Ga", "Ga", "Ga", "Ga", "P", "P", "P", "V", "P", "P", "P", "P", "Si", "Si", "V", "Si", "Si", "Si", "V", "Si", "Si", "Si", "Si", "Si", "V", "V", "V", "V", "Si", "V", "Si", "V", "Si", "Si", "Si", "Si", "V", "Si", "Si", "V", "Si", "Si", "Si", "Si", "Si", "Si", "Si", "Si", "Si", "Si", "Si", "Si", "V", "V", "V", "V", "V", "V", "V", "V", "V", "V", "Si", "Si", "Si", "Si", "Si", "Si", "Si", "Si", "Si", "Si", "Si", "Si", "Si", "Si", "Si", "Si", "Si", "Si", "Si", "Si", "V", "V", "V", "V", "V", "Si", "Si", "Si", "Si", "Si", "Si", "Si", "Si", "Si", "Si", "V", "V", "V", "V", "V"], "cartesian_positions_angstrom": [[-5.898, -8.754, -14.727], [-9.917, -11.246, -14.73], [-1.889, -1.595, -14.697], [-9.908, -6.396, -14.699], [-3.247, -8.788, -14.7], [-4.568, -11.215, -14.694], [-4.569, -6.379, -14.697], [-7.262, -11.275, -14.7], [-8.55, -8.716, -14.697], [-4.547, -1.534, -14.699], [-3.256, -4.048, -14.689], [-5.89, -3.988, -14.674], [-7.23, -1.63, -14.683], [-7.244, -6.437, -14.681], [-8.534, -3.953, -14.667], [-11.225, -10.981, -12.687], [-4.594, -9.023, -12.686], [-7.202, -9.03, -12.68], [-8.614, -10.957, -12.681], [-3.216, -1.871, -12.662], [-3.226, -6.146, -12.668], [-8.535, -1.908, -12.649], [-8.543, -6.053, -12.642], [-5.886, -1.795, -12.634], [-5.897, -6.188, -12.627], [-9.914, -8.852, -12.642], [-5.925, -11.145, -12.638], [-4.6, -3.992, -12.597], [-1.937, -3.997, -12.554], [-7.221, -3.991, -12.462], [-7.944, -7.612, -11.154], [-3.909, -0.399, -11.15], [-7.924, -0.378, -11.122], [-3.924, -7.59, -11.12], [-5.957, -10.217, -10.023], [-9.974, -9.781, -10.025], [-1.991, -2.523, -9.955], [-2.025, -5.478, -9.954], [-6.017, -5.755, -9.904], [-6.01, -2.232, -9.906], [-7.974, -10.009, -8.408], [-3.971, -9.993, -8.394], [-3.99, -5.908, -8.306], [-8.05, -5.925, -8.324], [-8.035, -2.081, -8.312], [-3.975, -2.08, -8.321], [-7.998, -8.0, -7.079], [-8.024, -4.005, -6.948], [-3.995, -7.986, -7.069], [-4.02, -3.993, -6.941], [-7.991, -12.012, -7.077], [0.012, -0.001, -7.072], [-9.997, -8.006, -5.737], [-2.016, -4.001, -5.66], [-6.0, -7.994, -5.742], [-6.021, -4.001, -5.667], [-9.993, -12.015, -5.743], [-5.993, -12.004, -5.738], [-10.005, -10.005, -4.164], [-2.001, -6.003, -4.164], [-6.003, -10.005, -4.164], [-6.003, -6.003, -4.164], [-6.003, -2.001, -4.164], [-2.001, -2.001, -4.164], [-8.004, -10.005, -2.616], [-8.004, -6.003, -2.616], [-4.002, -10.005, -2.616], [-4.002, -6.003, -2.616], [-4.002, -2.001, -2.616], [-8.004, -2.001, -2.616], [-8.004, -8.004, -1.308], [-8.004, -4.002, -1.308], [-4.002, -8.004, -1.308], [-4.002, -4.002, -1.308], [-8.004, -12.006, -1.308], [0.0, 0.0, -1.308], [-10.005, -8.004, 0.0], [-2.001, -4.002, 0.0], [-6.003, -8.004, 0.0], [-6.003, -4.002, 0.0], [-10.005, -12.006, 0.0], [-6.003, -12.006, 0.0], [-10.005, -10.005, 1.549], [-2.001, -6.003, 1.549], [-6.003, -10.005, 1.549], [-6.003, -6.003, 1.549], [-6.003, -2.001, 1.549], [-2.001, -2.001, 1.549], [-8.004, -10.005, 3.098], [-8.004, -6.003, 3.098], [-4.002, -10.005, 3.098], [-4.002, -6.003, 3.098], [-4.002, -2.001, 3.098], [-8.004, -2.001, 3.098], [-8.004, -8.004, 4.406], [-8.004, -4.002, 4.406], [-4.002, -8.004, 4.406], [-4.002, -4.002, 4.406], [-8.004, -12.006, 4.406], [0.0, 0.0, 4.406], [-10.008, -7.993, 5.738], [-1.999, -4.01, 5.728], [-6.0, -8.021, 5.721], [-6.003, -4.02, 5.709], [-10.008, -11.96, 5.699], [-5.997, -12.026, 5.705], [-5.958, -1.974, 7.177], [-6.047, -6.023, 7.265], [-2.012, -2.008, 7.271], [-5.99, -10.042, 7.252], [-9.986, -5.994, 7.306], [-10.01, -9.986, 7.3], [-7.934, -2.058, 8.734], [-7.973, -10.041, 8.787], [-4.039, -5.906, 8.818], [-4.032, -1.941, 8.796], [-7.995, -6.035, 8.896], [-4.021, -10.024, 8.848], [-4.065, -7.865, 10.074], [-7.93, -0.157, 10.057], [-7.992, -8.109, 10.141], [-4.08, -3.884, 10.135], [-7.935, -3.976, 10.138], [-7.957, -11.981, 10.15], [-2.005, -3.762, 11.304], [-10.066, -8.657, 11.304], [-5.88, -11.868, 11.387], [-3.998, -9.98, 11.576], [-5.954, -0.092, 11.595], [-6.022, -7.971, 11.604], [-6.006, -3.807, 11.664], [-2.016, -5.912, 11.811], [-7.415, -8.749, 13.538], [-8.634, -11.181, 13.504], [-6.056, -1.717, 13.468], [-8.593, -6.402, 13.51], [-3.426, -6.359, 13.541], [-4.673, -8.722, 13.567], [-6.007, -6.353, 13.571], [-0.637, -1.664, 13.553], [-11.345, -11.281, 13.544], [-3.442, -1.584, 13.581], [-4.612, -4.047, 13.614], [-7.434, -4.043, 13.619], [-6.021, -11.256, 13.598], [-10.049, -8.787, 13.618], [-2.017, -3.966, 13.664], [-6.034, -8.79, 15.628], [-7.366, -1.567, 15.631], [-10.02, -11.18, 15.617], [-4.693, -1.628, 15.635], [-10.014, -6.401, 15.645], [-7.367, -6.341, 15.659], [-7.39, -11.166, 15.648], [-3.382, -8.763, 15.659], [-8.667, -8.828, 15.661], [-6.019, -4.0, 15.66], [-4.66, -11.225, 15.64], [-4.684, -6.412, 15.666], [-2.028, -1.57, 15.625], [-3.369, -3.932, 15.7], [-8.674, -4.028, 15.705], [-2.701, -7.59, 17.721], [-6.702, -5.193, 17.733], [-2.699, -2.769, 17.734], [-6.714, -0.386, 17.711], [-6.71, -9.991, 17.713], [-5.342, -7.594, 17.724], [-9.347, -5.201, 17.738], [-5.33, -2.785, 17.727], [-1.327, -0.385, 17.719], [-9.339, -9.999, 17.716], [-8.015, -7.59, 17.729], [-4.019, -5.193, 17.74], [-8.016, -2.777, 17.737], [-4.025, -0.388, 17.721], [-4.027, -9.997, 17.721], [-10.023, -8.797, 19.797], [-6.019, -6.39, 19.804], [-2.018, -3.986, 19.804], [-6.02, -1.583, 19.8], [-6.022, -11.19, 19.795], [-7.382, -8.84, 19.799], [-3.377, -6.44, 19.803], [-7.382, -4.033, 19.803], [-3.38, -1.625, 19.803], [-11.382, -11.234, 19.797], [-8.659, -6.346, 19.807], [-4.657, -3.938, 19.806], [-0.658, -1.538, 19.802], [-8.658, -11.146, 19.797], [-4.661, -8.752, 19.798], [-7.379, -6.351, 21.9], [-3.378, -3.95, 21.897], [-7.377, -1.544, 21.893], [-7.376, -11.15, 21.896], [-3.381, -8.759, 21.896], [-8.664, -8.836, 21.898], [-4.656, -6.425, 21.894], [-8.664, -4.028, 21.897], [-4.656, -1.615, 21.896], [-4.661, -11.234, 21.893], [-6.023, -8.795, 21.893], [-10.02, -6.395, 21.894], [-6.021, -3.986, 21.895], [-2.015, -1.581, 21.895], [-10.02, -11.192, 21.89], [-2.703, -7.602, 23.964], [-6.709, -5.18, 23.974], [-2.718, -2.774, 23.958], [-6.707, -0.38, 23.969], [-6.705, -9.996, 23.978], [-5.325, -7.596, 23.952], [-9.334, -5.193, 23.975], [-5.333, -2.774, 23.963], [-1.328, -0.38, 23.977], [-9.33, -10.009, 23.981], [-8.017, -7.596, 23.976], [-4.019, -5.187, 23.982], [-8.024, -2.781, 23.969], [-4.017, -0.376, 23.983], [-4.019, -10.003, 23.986]]}}, {"contact_face": "(0001)", "contact_strains_percent": [6.9, -1.7], "area_angstrom2": 112.1, "formula": "Ga28In28P63Si108V55", "electron_barrier_eV": 0.68, "hole_barrier_eV": 1.06, "interface_energy_J_per_m2": 1.49, "k_mesh": [4, 2, 1], "largest_force_eV_per_angstrom": 0.099, "relaxation_settled": true, "thickest_mixed_layer_angstrom": 0.4, "contact_atoms": 163, "contact_atoms_over_3.6_angstrom_from_the_semiconductors": 127, "structure_from_the_learned_potential": {"lattice_angstrom": [[4.002, 8.004, 0.0], [-12.006, 4.002, 0.0], [2.149, -0.089, 43.391]], "species": ["Si", "Si", "Si", "Si", "Si", "Si", "Si", "Si", "Si", "Si", "V", "V", "V", "V", "Si", "Si", "V", "V", "V", "V", "V", "V", "Si", "Si", "Si", "Si", "V", "V", "Si", "Si", "Si", "Si", "Si", "Si", "Si", "Si", "P", "P", "P", "P", "P", "P", "P", "In", "In", "In", "In", "In", "In", "In", "P", "P", "P", "P", "P", "P", "P", "Ga", "Ga", "Ga", "Ga", "Ga", "Ga", "Ga", "P", "P", "P", "P", "P", "P", "P", "In", "In", "In", "In", "In", "In", "In", "P", "P", "P", "P", "P", "P", "P", "Ga", "Ga", "Ga", "Ga", "Ga", "Ga", "Ga", "P", "P", "P", "P", "P", "P", "P", "In", "In", "In", "In", "In", "In", "In", "P", "P", "P", "P", "P", "P", "P", "Ga", "Ga", "Ga", "Ga", "Ga", "Ga", "Ga", "P", "P", "P", "P", "P", "P", "P", "In", "In", "In", "In", "In", "In", "In", "P", "P", "P", "P", "P", "P", "P", "Ga", "Ga", "Ga", "Ga", "Ga", "Ga", "Ga", "P", "P", "P", "V", "P", "P", "P", "P", "Si", "Si", "Si", "Si", "V", "V", "V", "V", "V", "Si", "Si", "Si", "Si", "Si", "Si", "Si", "Si", "V", "Si", "Si", "V", "Si", "Si", "Si", "Si", "Si", "V", "V", "V", "V", "V", "Si", "Si", "Si", "Si", "Si", "Si", "Si", "Si", "Si", "Si", "Si", "Si", "Si", "Si", "Si", "Si", "Si", "V", "V", "V", "V", "V", "V", "V", "V", "V", "V", "V", "V", "Si", "Si", "Si", "Si", "Si", "Si", "Si", "Si", "Si", "Si", "Si", "Si", "Si", "Si", "Si", "Si", "Si", "Si", "Si", "Si", "Si", "Si", "Si", "Si", "V", "V", "V", "V", "V", "V", "Si", "Si", "Si", "Si", "Si", "Si", "Si", "Si", "Si", "Si", "Si", "Si", "V", "V", "V", "V", "V", "V", "V", "V", "V", "V", "V", "V", "Si", "Si", "Si", "Si", "Si", "Si", "Si", "Si", "Si", "Si", "Si", "Si"], "cartesian_positions_angstrom": [[-1.824, 1.367, -15.576], [-2.172, 6.66, -15.575], [-2.476, 9.391, -15.542], [2.483, 6.639, -15.54], [0.186, 5.328, -15.547], [-4.181, 2.697, -15.544], [-6.83, 6.633, -15.526], [-7.163, 9.391, -15.524], [-9.173, 5.396, -15.527], [-4.836, 10.64, -15.522], [-1.999, 4.013, -15.52], [0.002, 8.015, -15.511], [-6.662, 4.016, -15.483], [-9.343, 8.012, -15.484], [0.495, 2.63, -15.483], [-4.492, 5.396, -15.484], [-4.649, 8.011, -15.469], [-11.355, 4.017, -15.469], [-2.226, 8.014, -13.528], [2.229, 8.018, -13.527], [-6.998, 8.01, -13.512], [-9.004, 4.018, -13.513], [0.146, 6.587, -13.489], [-4.135, 1.437, -13.484], [-2.138, 5.451, -13.467], [-1.852, 2.578, -13.468], [-4.255, 4.01, -13.426], [0.263, 4.017, -13.428], [-6.568, 2.639, -13.392], [2.574, 5.39, -13.39], [-6.819, 5.394, -13.382], [-9.182, 6.634, -13.381], [-7.235, 10.645, -13.36], [-4.762, 9.388, -13.356], [0.475, 1.336, -13.326], [-4.466, 6.688, -13.326], [-2.012, 4.008, -11.626], [-5.814, 3.98, -11.587], [1.821, 4.036, -11.589], [-10.268, 3.97, -11.546], [-5.729, 8.049, -11.547], [1.189, 7.999, -11.374], [-1.197, 8.024, -11.372], [-10.052, 6.0, -9.946], [-5.953, 6.021, -9.945], [-6.0, 10.013, -9.905], [-2.097, 2.003, -9.874], [-5.916, 2.019, -9.871], [1.917, 6.002, -9.874], [-1.904, 6.013, -9.872], [-8.003, 6.008, -8.413], [-0.035, 2.005, -8.364], [-3.974, 10.022, -8.375], [-3.965, 6.009, -8.362], [-8.028, 9.997, -8.377], [-4.003, 2.056, -8.22], [0.004, 5.958, -8.222], [-7.992, 4.018, -7.057], [-8.008, 7.998, -7.058], [-3.991, 4.052, -6.976], [-3.992, 8.021, -7.05], [-0.003, -0.007, -7.052], [-0.004, 3.963, -6.977], [0.004, 8.009, -6.978], [-9.999, 4.002, -5.749], [-9.988, 7.986, -5.72], [-6.013, 4.02, -5.719], [-6.002, 8.004, -5.749], [2.021, 8.001, -5.714], [-1.997, 4.002, -5.687], [-2.013, 8.006, -5.713], [-6.003, 10.005, -4.164], [-10.005, 6.003, -4.164], [-6.003, 2.001, -4.164], [-6.003, 6.003, -4.164], [2.001, 6.003, -4.164], [-2.001, 2.001, -4.164], [-2.001, 6.003, -4.164], [-4.002, 10.005, -2.616], [-8.004, 6.003, -2.616], [-4.002, 2.001, -2.616], [-4.002, 6.003, -2.616], [-8.004, 10.005, -2.616], [0.0, 2.001, -2.616], [0.0, 6.003, -2.616], [-8.004, 4.002, -1.308], [-8.004, 8.004, -1.308], [-4.002, 4.002, -1.308], [-4.002, 8.004, -1.308], [0.0, 0.0, -1.308], [0.0, 4.002, -1.308], [0.0, 8.004, -1.308], [-10.005, 4.002, 0.0], [-10.005, 8.004, 0.0], [-6.003, 4.002, 0.0], [-6.003, 8.004, 0.0], [2.001, 8.004, 0.0], [-2.001, 4.002, 0.0], [-2.001, 8.004, 0.0], [-6.003, 10.005, 1.549], [-10.005, 6.003, 1.549], [-6.003, 2.001, 1.549], [-6.003, 6.003, 1.549], [2.001, 6.003, 1.549], [-2.001, 2.001, 1.549], [-2.001, 6.003, 1.549], [-4.002, 10.005, 3.098], [-8.004, 6.003, 3.098], [-4.002, 2.001, 3.098], [-4.002, 6.003, 3.098], [-8.004, 10.005, 3.098], [0.0, 2.001, 3.098], [0.0, 6.003, 3.098], [-8.004, 4.002, 4.406], [-8.004, 8.004, 4.406], [-4.002, 4.002, 4.406], [-4.002, 8.004, 4.406], [0.0, 0.0, 4.406], [0.0, 4.002, 4.406], [0.0, 8.004, 4.406], [-10.001, 3.986, 5.75], [-9.997, 7.966, 5.7], [-6.024, 3.995, 5.733], [-6.001, 8.008, 5.74], [2.001, 7.995, 5.71], [-2.0, 3.998, 5.669], [-1.997, 8.048, 5.719], [-1.942, 6.005, 7.176], [-2.048, 2.018, 7.21], [2.019, 5.968, 7.211], [-6.055, 5.997, 7.289], [-10.002, 5.998, 7.297], [-2.064, 10.028, 7.326], [-5.949, 9.997, 7.327], [-3.936, 5.884, 8.684], [-0.07, 2.115, 8.768], [0.033, 5.93, 8.768], [-4.01, 1.968, 8.808], [-8.025, 10.118, 8.831], [-8.041, 6.0, 8.874], [-4.003, 9.841, 8.986], [-7.979, 8.081, 9.93], [-0.004, 7.932, 10.001], [-3.962, 3.982, 10.04], [-0.058, 0.163, 10.051], [-3.962, 7.738, 10.108], [0.019, 4.025, 10.21], [-8.025, 2.946, 11.144], [-10.078, 4.434, 11.284], [-5.898, 4.354, 11.327], [-6.063, 7.551, 11.331], [-8.016, 5.803, 11.387], [-1.877, 7.466, 11.373], [1.916, 8.189, 11.424], [-9.919, 7.841, 11.585], [-2.103, 3.957, 11.743], [-6.365, 11.202, 13.181], [-6.091, 8.777, 13.2], [-5.621, 3.122, 13.206], [-1.376, 8.683, 13.202], [-10.44, 5.879, 13.224], [-5.866, 5.92, 13.232], [-1.272, 5.995, 13.263], [-3.069, 1.883, 13.274], [-8.63, 9.97, 13.302], [0.897, 7.343, 13.307], [-0.721, 2.952, 13.326], [1.029, 4.908, 13.326], [-3.574, 4.862, 13.33], [-0.62, 0.501, 13.343], [-3.736, 7.365, 13.348], [-8.205, 7.245, 13.344], [-7.975, 4.418, 13.364], [-3.845, 9.882, 13.475], [-9.361, 6.559, 15.354], [-2.022, 2.58, 15.356], [-4.507, 3.92, 15.363], [-2.342, 5.284, 15.365], [2.31, 5.283, 15.365], [-7.391, 10.556, 15.375], [-0.303, 9.302, 15.371], [-7.005, 5.297, 15.386], [-9.208, 3.91, 15.382], [-2.503, 7.94, 15.387], [-7.186, 7.927, 15.389], [0.145, 3.928, 15.383], [2.142, 7.929, 15.391], [-4.723, 6.565, 15.404], [0.375, 1.284, 15.404], [-0.08, 6.571, 15.409], [-6.649, 2.57, 15.426], [-5.048, 9.271, 15.433], [2.263, 6.58, 17.461], [0.261, 2.584, 17.467], [-4.402, 2.582, 17.456], [-5.069, 10.589, 17.478], [-2.413, 6.586, 17.464], [-7.082, 6.584, 17.473], [-1.959, 1.273, 17.456], [0.039, 5.268, 17.467], [-4.624, 5.258, 17.466], [-9.292, 5.265, 17.458], [-2.634, 9.266, 17.479], [-7.304, 9.276, 17.465], [-11.522, 3.92, 17.474], [-9.52, 7.924, 17.459], [-2.183, 3.926, 17.464], [-6.852, 3.928, 17.48], [-0.182, 7.932, 17.475], [-4.852, 7.92, 17.493], [-3.182, 1.924, 19.518], [-1.185, 5.926, 19.519], [-5.852, 5.924, 19.523], [-10.52, 5.924, 19.516], [-3.852, 9.927, 19.533], [-8.523, 9.927, 19.522], [-0.732, 0.614, 19.532], [1.276, 4.61, 19.532], [-3.394, 4.61, 19.536], [-8.068, 4.616, 19.541], [-1.394, 8.616, 19.539], [-6.068, 8.615, 19.543], [1.033, 7.237, 19.535], [-0.973, 3.24, 19.535], [-5.638, 3.235, 19.54], [-6.309, 11.24, 19.541], [-3.635, 7.233, 19.548], [-8.312, 7.242, 19.539], [-0.343, 9.292, 21.623], [-2.346, 5.289, 21.623], [-7.014, 5.286, 21.628], [0.323, 1.283, 21.618], [-5.014, 9.286, 21.63], [2.322, 5.284, 21.62], [-7.36, 10.562, 21.628], [-9.36, 6.561, 21.626], [-2.023, 2.564, 21.623], [-6.692, 2.564, 21.632], [-0.023, 6.565, 21.623], [-4.693, 6.563, 21.633], [2.15, 7.927, 21.63], [0.15, 3.925, 21.628], [-4.519, 3.926, 21.634], [-9.189, 3.923, 21.635], [-2.518, 7.928, 21.636], [-7.188, 7.925, 21.636], [2.267, 6.578, 23.698], [0.266, 2.579, 23.698], [-4.413, 2.582, 23.709], [-5.075, 10.582, 23.712], [-2.411, 6.582, 23.707], [-7.077, 6.582, 23.713], [-1.964, 1.27, 23.699], [0.037, 5.269, 23.7], [-4.625, 5.267, 23.714], [-9.292, 5.268, 23.708], [-2.626, 9.273, 23.713], [-7.291, 9.269, 23.711], [-11.519, 3.923, 23.711], [-9.517, 7.924, 23.714], [-2.186, 3.926, 23.714], [-6.852, 3.924, 23.722], [-0.184, 7.927, 23.711], [-4.85, 7.925, 23.722], [-3.181, 1.924, 25.753], [-1.184, 5.923, 25.752], [-5.852, 5.925, 25.76], [-10.52, 5.926, 25.751], [-3.851, 9.927, 25.766], [-8.523, 9.925, 25.753], [-0.736, 0.605, 25.762], [1.268, 4.611, 25.767], [-3.388, 4.618, 25.797], [-8.073, 4.605, 25.793], [-1.396, 8.61, 25.786], [-6.067, 8.605, 25.793], [1.04, 7.244, 25.763], [-0.964, 3.237, 25.768], [-5.635, 3.246, 25.794], [-6.304, 11.245, 25.788], [-3.628, 7.245, 25.794], [-8.313, 7.232, 25.798]]}, "structure_relaxed_in_r2scan": {"lattice_angstrom": [[4.002, 8.004, 0.0], [-12.006, 4.002, 0.0], [2.289, -0.05, 43.515]], "species": ["Si", "Si", "Si", "Si", "Si", "Si", "Si", "Si", "Si", "Si", "V", "V", "V", "V", "Si", "Si", "V", "V", "V", "V", "V", "V", "Si", "Si", "Si", "Si", "V", "V", "Si", "Si", "Si", "Si", "Si", "Si", "Si", "Si", "P", "P", "P", "P", "P", "P", "P", "In", "In", "In", "In", "In", "In", "In", "P", "P", "P", "P", "P", "P", "P", "Ga", "Ga", "Ga", "Ga", "Ga", "Ga", "Ga", "P", "P", "P", "P", "P", "P", "P", "In", "In", "In", "In", "In", "In", "In", "P", "P", "P", "P", "P", "P", "P", "Ga", "Ga", "Ga", "Ga", "Ga", "Ga", "Ga", "P", "P", "P", "P", "P", "P", "P", "In", "In", "In", "In", "In", "In", "In", "P", "P", "P", "P", "P", "P", "P", "Ga", "Ga", "Ga", "Ga", "Ga", "Ga", "Ga", "P", "P", "P", "P", "P", "P", "P", "In", "In", "In", "In", "In", "In", "In", "P", "P", "P", "P", "P", "P", "P", "Ga", "Ga", "Ga", "Ga", "Ga", "Ga", "Ga", "P", "P", "P", "V", "P", "P", "P", "P", "Si", "Si", "Si", "Si", "V", "V", "V", "V", "V", "Si", "Si", "Si", "Si", "Si", "Si", "Si", "Si", "V", "Si", "Si", "V", "Si", "Si", "Si", "Si", "Si", "V", "V", "V", "V", "V", "Si", "Si", "Si", "Si", "Si", "Si", "Si", "Si", "Si", "Si", "Si", "Si", "Si", "Si", "Si", "Si", "Si", "V", "V", "V", "V", "V", "V", "V", "V", "V", "V", "V", "V", "Si", "Si", "Si", "Si", "Si", "Si", "Si", "Si", "Si", "Si", "Si", "Si", "Si", "Si", "Si", "Si", "Si", "Si", "Si", "Si", "Si", "Si", "Si", "Si", "V", "V", "V", "V", "V", "V", "Si", "Si", "Si", "Si", "Si", "Si", "Si", "Si", "Si", "Si", "Si", "Si", "V", "V", "V", "V", "V", "V", "V", "V", "V", "V", "V", "V", "Si", "Si", "Si", "Si", "Si", "Si", "Si", "Si", "Si", "Si", "Si", "Si"], "cartesian_positions_angstrom": [[-1.819, 1.346, -15.58], [-2.179, 6.655, -15.581], [-2.497, 9.388, -15.554], [2.502, 6.616, -15.552], [0.176, 5.329, -15.542], [-4.174, 2.673, -15.543], [-6.838, 6.634, -15.54], [-7.155, 9.376, -15.519], [-9.166, 5.37, -15.538], [-4.845, 10.632, -15.518], [-1.999, 4.001, -15.511], [0.002, 8.002, -15.481], [-6.67, 4.008, -15.485], [-9.331, 7.995, -15.484], [0.509, 2.619, -15.49], [-4.506, 5.383, -15.491], [-4.669, 8.006, -15.477], [-11.334, 3.997, -15.476], [-2.243, 8.006, -13.544], [2.247, 8.0, -13.544], [-6.99, 7.995, -13.522], [-9.011, 4.008, -13.519], [0.157, 6.566, -13.46], [-4.155, 1.436, -13.461], [-2.139, 5.45, -13.476], [-1.858, 2.55, -13.474], [-4.232, 3.992, -13.427], [0.233, 4.011, -13.426], [-6.527, 2.642, -13.411], [2.531, 5.358, -13.41], [-6.845, 5.409, -13.393], [-9.157, 6.595, -13.39], [-7.294, 10.654, -13.347], [-4.705, 9.351, -13.348], [0.454, 1.324, -13.344], [-4.452, 6.68, -13.342], [-2.003, 4.001, -11.633], [-5.876, 4.002, -11.587], [1.873, 3.998, -11.586], [-10.255, 3.968, -11.536], [-5.753, 8.031, -11.536], [1.409, 8.008, -11.377], [-1.406, 7.998, -11.377], [-10.056, 5.991, -9.923], [-5.953, 6.011, -9.923], [-6.002, 10.002, -9.912], [-2.094, 2.014, -9.876], [-5.949, 2.008, -9.891], [1.948, 5.993, -9.891], [-1.908, 5.988, -9.876], [-8.005, 6.002, -8.401], [-0.043, 2.002, -8.353], [-3.985, 10.023, -8.371], [-3.96, 6.0, -8.353], [-8.02, 9.985, -8.372], [-4.02, 2.057, -8.247], [0.018, 5.946, -8.247], [-7.998, 4.011, -7.048], [-8.01, 7.993, -7.048], [-3.997, 4.039, -6.979], [-3.992, 8.017, -7.051], [-0.01, -0.015, -7.051], [-0.005, 3.963, -6.979], [-0.0, 8.003, -7.009], [-10.008, 4.003, -5.74], [-9.993, 7.989, -5.712], [-6.015, 4.016, -5.711], [-5.999, 8.003, -5.74], [2.007, 8.002, -5.716], [-2.001, 4.002, -5.686], [-2.007, 8.006, -5.716], [-6.003, 10.005, -4.164], [-10.005, 6.003, -4.164], [-6.003, 2.001, -4.164], [-6.003, 6.003, -4.164], [2.001, 6.003, -4.164], [-2.001, 2.001, -4.164], [-2.001, 6.003, -4.164], [-4.002, 10.005, -2.616], [-8.004, 6.003, -2.616], [-4.002, 2.001, -2.616], [-4.002, 6.003, -2.616], [-8.004, 10.005, -2.616], [0.0, 2.001, -2.616], [0.0, 6.003, -2.616], [-8.004, 4.002, -1.308], [-8.004, 8.004, -1.308], [-4.002, 4.002, -1.308], [-4.002, 8.004, -1.308], [0.0, 0.0, -1.308], [0.0, 4.002, -1.308], [0.0, 8.004, -1.308], [-10.005, 4.002, 0.0], [-10.005, 8.004, 0.0], [-6.003, 4.002, 0.0], [-6.003, 8.004, 0.0], [2.001, 8.004, 0.0], [-2.001, 4.002, 0.0], [-2.001, 8.004, 0.0], [-6.003, 10.005, 1.549], [-10.005, 6.003, 1.549], [-6.003, 2.001, 1.549], [-6.003, 6.003, 1.549], [2.001, 6.003, 1.549], [-2.001, 2.001, 1.549], [-2.001, 6.003, 1.549], [-4.002, 10.005, 3.098], [-8.004, 6.003, 3.098], [-4.002, 2.001, 3.098], [-4.002, 6.003, 3.098], [-8.004, 10.005, 3.098], [0.0, 2.001, 3.098], [0.0, 6.003, 3.098], [-8.004, 4.002, 4.406], [-8.004, 8.004, 4.406], [-4.002, 4.002, 4.406], [-4.002, 8.004, 4.406], [0.0, 0.0, 4.406], [0.0, 4.002, 4.406], [0.0, 8.004, 4.406], [-10.004, 3.978, 5.758], [-10.0, 7.972, 5.71], [-6.029, 4.014, 5.734], [-6.004, 8.029, 5.751], [1.987, 7.958, 5.693], [-2.005, 3.997, 5.668], [-2.002, 8.061, 5.71], [-1.963, 6.018, 7.164], [-2.103, 1.98, 7.167], [2.021, 5.96, 7.258], [-6.072, 6.017, 7.307], [-9.99, 5.991, 7.308], [-2.11, 10.043, 7.33], [-5.981, 10.002, 7.392], [-3.936, 5.9, 8.689], [-0.124, 2.035, 8.692], [-0.009, 5.95, 8.779], [-4.039, 1.98, 8.79], [-8.056, 10.152, 8.903], [-8.038, 6.06, 8.896], [-4.003, 9.856, 9.03], [-8.109, 8.124, 10.052], [-0.019, 7.963, 10.028], [-3.94, 3.983, 10.034], [-0.082, 0.19, 10.158], [-3.955, 7.747, 10.145], [-0.08, 3.949, 10.047], [-7.924, 2.991, 11.179], [-10.015, 4.417, 11.333], [-5.794, 4.416, 11.399], [-6.074, 7.61, 11.351], [-7.978, 5.842, 11.438], [-1.865, 7.475, 11.43], [1.838, 8.424, 11.428], [-10.194, 7.624, 11.382], [-2.029, 3.952, 11.789], [-6.215, 11.216, 13.248], [-5.919, 8.791, 13.246], [-5.518, 3.153, 13.269], [-1.231, 8.703, 13.257], [-10.291, 5.915, 13.259], [-5.79, 6.008, 13.278], [-1.163, 6.055, 13.343], [-2.899, 1.853, 13.345], [-8.376, 9.976, 13.536], [1.156, 7.229, 13.265], [-0.585, 2.953, 13.351], [1.452, 4.789, 13.261], [-3.462, 4.949, 13.373], [-0.506, 0.502, 13.374], [-3.594, 7.417, 13.374], [-8.167, 7.41, 13.357], [-7.856, 4.483, 13.403], [-3.693, 9.928, 13.542], [-9.204, 6.586, 15.41], [-1.881, 2.622, 15.399], [-4.354, 3.942, 15.415], [-2.173, 5.292, 15.407], [2.446, 5.325, 15.489], [-7.184, 10.594, 15.504], [-0.163, 9.318, 15.43], [-6.868, 5.328, 15.444], [-9.035, 3.92, 15.441], [-2.351, 7.957, 15.431], [-7.04, 7.98, 15.454], [0.305, 3.964, 15.406], [2.288, 7.952, 15.428], [-4.558, 6.59, 15.453], [0.496, 1.316, 15.443], [0.102, 6.589, 15.426], [-6.501, 2.58, 15.492], [-4.89, 9.306, 15.508], [2.408, 6.626, 17.544], [0.408, 2.612, 17.518], [-4.261, 2.599, 17.517], [-4.924, 10.615, 17.555], [-2.265, 6.594, 17.516], [-6.937, 6.606, 17.54], [-1.808, 1.312, 17.513], [0.186, 5.305, 17.513], [-4.482, 5.29, 17.525], [-9.146, 5.305, 17.528], [-2.483, 9.281, 17.546], [-7.153, 9.299, 17.554], [-11.364, 3.965, 17.557], [-9.372, 7.95, 17.534], [-2.037, 3.951, 17.505], [-6.709, 3.957, 17.545], [-0.035, 7.955, 17.535], [-4.716, 7.941, 17.562], [-3.036, 1.947, 19.594], [-1.041, 5.953, 19.595], [-5.706, 5.949, 19.602], [-10.378, 5.954, 19.596], [-3.702, 9.951, 19.612], [-8.378, 9.956, 19.611], [-0.6, 0.661, 19.607], [1.402, 4.66, 19.601], [-3.255, 4.645, 19.601], [-7.932, 4.657, 19.615], [-1.253, 8.65, 19.609], [-5.927, 8.657, 19.62], [1.178, 7.252, 19.606], [-0.82, 3.256, 19.598], [-5.481, 3.241, 19.606], [-6.154, 11.252, 19.618], [-3.475, 7.237, 19.612], [-8.158, 7.252, 19.616], [-0.202, 9.322, 21.717], [-2.208, 5.319, 21.712], [-6.875, 5.319, 21.72], [0.46, 1.316, 21.713], [-4.872, 9.319, 21.723], [2.459, 5.315, 21.713], [-7.212, 10.587, 21.722], [-9.214, 6.585, 21.717], [-1.874, 2.589, 21.708], [-6.54, 2.586, 21.717], [0.123, 6.588, 21.713], [-4.541, 6.585, 21.719], [2.291, 7.956, 21.716], [0.294, 3.952, 21.715], [-4.373, 3.951, 21.719], [-9.043, 3.951, 21.726], [-2.37, 7.952, 21.721], [-7.044, 7.954, 21.725], [2.397, 6.603, 23.802], [0.392, 2.606, 23.806], [-4.285, 2.607, 23.813], [-4.942, 10.607, 23.815], [-2.279, 6.604, 23.81], [-6.944, 6.608, 23.817], [-1.814, 1.301, 23.801], [0.19, 5.297, 23.806], [-4.48, 5.295, 23.814], [-9.146, 5.299, 23.812], [-2.48, 9.301, 23.811], [-7.14, 9.298, 23.817], [-11.381, 3.951, 23.815], [-9.378, 7.953, 23.813], [-2.046, 3.953, 23.812], [-6.711, 3.949, 23.816], [-0.043, 7.955, 23.814], [-4.712, 7.953, 23.818], [-3.043, 1.956, 25.864], [-1.045, 5.945, 25.867], [-5.712, 5.951, 25.876], [-10.38, 5.959, 25.869], [-3.71, 9.954, 25.876], [-8.382, 9.949, 25.866], [-0.608, 0.65, 25.874], [1.404, 4.646, 25.881], [-3.262, 4.652, 25.898], [-7.938, 4.647, 25.891], [-1.27, 8.653, 25.889], [-5.928, 8.648, 25.903], [1.189, 7.252, 25.874], [-0.823, 3.257, 25.88], [-5.496, 3.255, 25.902], [-6.154, 11.256, 25.891], [-3.486, 7.256, 25.89], [-8.164, 7.253, 25.9]]}}, {"contact_face": "(0001)", "contact_strains_percent": [6.9, -1.7], "area_angstrom2": 112.1, "formula": "Ga28In28P63Si107V56", "electron_barrier_eV": 0.67, "hole_barrier_eV": 1.07, "interface_energy_J_per_m2": 1.55, "rough_electron_barriers_at_the_semiconductors_upper_and_lower_faces_from_the_field_in_its_middle_eV": [0.88, 0.45], "k_mesh": [4, 2, 1], "largest_force_eV_per_angstrom": 0.072, "relaxation_settled": true, "thickest_mixed_layer_angstrom": 0.0, "contact_atoms": 163, "contact_atoms_over_3.6_angstrom_from_the_semiconductors": 126, "structure_from_the_learned_potential": {"lattice_angstrom": [[-8.004, 4.002, 0.0], [-4.002, -12.006, 0.0], [0.33, 3.125, 43.353]], "species": ["Si", "Si", "Si", "Si", "Si", "Si", "Si", "Si", "Si", "V", "V", "V", "Si", "Si", "V", "V", "V", "Si", "V", "V", "Si", "Si", "Si", "Si", "V", "Si", "Si", "V", "Si", "V", "V", "Si", "Si", "Si", "Si", "V", "P", "P", "P", "P", "P", "P", "P", "In", "In", "In", "In", "In", "In", "In", "P", "P", "P", "P", "P", "P", "P", "Ga", "Ga", "Ga", "Ga", "Ga", "Ga", "Ga", "P", "P", "P", "P", "P", "P", "P", "In", "In", "In", "In", "In", "In", "In", "P", "P", "P", "P", "P", "P", "P", "Ga", "Ga", "Ga", "Ga", "Ga", "Ga", "Ga", "P", "P", "P", "P", "P", "P", "P", "In", "In", "In", "In", "In", "In", "In", "P", "P", "P", "P", "P", "P", "P", "Ga", "Ga", "Ga", "Ga", "Ga", "Ga", "Ga", "P", "P", "P", "P", "P", "P", "P", "In", "In", "In", "In", "In", "In", "In", "P", "P", "P", "P", "P", "P", "P", "Ga", "Ga", "Ga", "Ga", "Ga", "Ga", "Ga", "P", "P", "P", "V", "P", "P", "P", "P", "Si", "Si", "Si", "Si", "V", "V", "Si", "Si", "Si", "Si", "Si", "Si", "Si", "Si", "V", "V", "V", "V", "V", "V", "V", "Si", "V", "V", "Si", "Si", "V", "Si", "Si", "Si", "Si", "Si", "Si", "Si", "Si", "Si", "V", "V", "V", "V", "V", "V", "Si", "Si", "Si", "Si", "Si", "Si", "Si", "Si", "Si", "Si", "Si", "Si", "Si", "Si", "Si", "Si", "Si", "Si", "Si", "Si", "Si", "Si", "Si", "Si", "V", "V", "V", "V", "V", "V", "Si", "Si", "Si", "Si", "Si", "Si", "Si", "Si", "Si", "Si", "Si", "Si", "V", "V", "V", "V", "V", "V", "V", "V", "V", "V", "V", "V", "Si", "Si", "Si", "Si", "Si", "Si", "Si", "Si", "Si", "Si", "Si", "Si", "Si", "Si", "Si", "Si", "Si", "Si", "Si", "Si", "Si", "Si", "Si", "Si", "V", "V", "V", "V", "V", "V"], "cartesian_positions_angstrom": [[-8.631, -6.032, -15.432], [-11.373, -6.385, -15.43], [-3.367, -5.717, -15.416], [-8.62, -1.397, -15.419], [-7.372, 0.975, -15.421], [-4.662, 1.218, -15.395], [-3.33, -1.0, -15.397], [-0.63, -0.735, -15.404], [-7.341, -8.337, -15.361], [-10.001, -8.561, -15.4], [-2.009, -3.234, -15.394], [-10.004, -3.878, -15.385], [-4.704, -3.44, -15.339], [-4.653, -8.101, -15.347], [-5.994, -1.223, -15.342], [-6.017, -10.561, -15.346], [-5.997, -5.883, -15.33], [-7.304, -3.602, -15.244], [-8.126, -9.532, -13.406], [-3.844, -2.26, -13.408], [-1.265, -1.954, -13.386], [-6.698, 2.151, -13.386], [-10.71, -5.218, -13.378], [-9.111, -2.584, -13.359], [-3.865, -6.942, -13.323], [-9.3, -7.246, -13.358], [-5.185, -9.436, -13.324], [-8.153, -4.874, -13.308], [-2.688, -4.583, -13.328], [-8.049, -0.166, -13.314], [-3.931, -11.594, -13.309], [-6.9, -7.032, -13.287], [-5.182, -0.006, -13.21], [-5.135, -4.69, -13.195], [-2.788, 0.201, -13.206], [-6.425, -2.326, -13.063], [-5.568, -7.806, -11.639], [-10.026, -3.921, -11.597], [-6.625, -4.299, -11.539], [-10.149, -8.268, -11.541], [-1.756, -3.736, -11.485], [-6.563, -0.267, -11.451], [-1.494, 0.281, -11.387], [-10.024, -6.062, -9.999], [-9.962, -1.855, -9.944], [-6.067, -2.237, -9.931], [-1.931, -1.756, -9.891], [-6.066, 1.789, -9.865], [-5.932, -9.797, -9.852], [-5.994, -6.021, -9.746], [-4.009, -2.005, -8.445], [-8.006, -9.993, -8.4], [-3.931, -5.975, -8.328], [-8.07, -6.029, -8.329], [-8.009, -2.039, -8.317], [-3.949, -9.952, -8.303], [-8.011, 1.999, -8.27], [-8.035, -8.011, -7.019], [-8.015, -4.023, -7.01], [-7.997, -0.026, -7.004], [-3.97, -7.976, -6.994], [-3.976, -3.972, -7.036], [-4.006, -0.006, -7.072], [0.003, 0.031, -7.005], [-10.012, -8.006, -5.709], [-9.992, -4.0, -5.697], [-1.995, -4.001, -5.72], [-6.009, -8.005, -5.74], [-5.986, -4.0, -5.74], [-5.982, -0.001, -5.736], [-2.019, -0.004, -5.744], [-6.003, 2.001, -4.164], [-10.005, -6.003, -4.164], [-2.001, -6.003, -4.164], [-6.003, -10.005, -4.164], [-6.003, -6.003, -4.164], [-6.003, -2.001, -4.164], [-2.001, -2.001, -4.164], [-8.004, -10.005, -2.616], [-8.004, -6.003, -2.616], [-8.004, -2.001, -2.616], [-4.002, -10.005, -2.616], [-4.002, -6.003, -2.616], [-4.002, -2.001, -2.616], [-8.004, 2.001, -2.616], [-8.004, -8.004, -1.308], [-8.004, -4.002, -1.308], [-8.004, 0.0, -1.308], [-4.002, -8.004, -1.308], [-4.002, -4.002, -1.308], [-4.002, 0.0, -1.308], [0.0, 0.0, -1.308], [-10.005, -8.004, 0.0], [-10.005, -4.002, 0.0], [-2.001, -4.002, 0.0], [-6.003, -8.004, 0.0], [-6.003, -4.002, 0.0], [-6.003, 0.0, 0.0], [-2.001, 0.0, 0.0], [-6.003, 2.001, 1.549], [-10.005, -6.003, 1.549], [-2.001, -6.003, 1.549], [-6.003, -10.005, 1.549], [-6.003, -6.003, 1.549], [-6.003, -2.001, 1.549], [-2.001, -2.001, 1.549], [-8.004, -10.005, 3.098], [-8.004, -6.003, 3.098], [-8.004, -2.001, 3.098], [-4.002, -10.005, 3.098], [-4.002, -6.003, 3.098], [-4.002, -2.001, 3.098], [-8.004, 2.001, 3.098], [-8.004, -8.004, 4.406], [-8.004, -4.002, 4.406], [-8.004, 0.0, 4.406], [-4.002, -8.004, 4.406], [-4.002, -4.002, 4.406], [-4.002, 0.0, 4.406], [0.0, 0.0, 4.406], [-10.033, -7.995, 5.733], [-10.017, -4.027, 5.726], [-2.006, -4.004, 5.718], [-5.973, -8.023, 5.704], [-5.993, -3.977, 5.689], [-6.022, -0.008, 5.716], [-1.98, -0.009, 5.709], [-5.944, -5.986, 7.195], [-5.861, -10.024, 7.268], [-2.024, -6.012, 7.259], [-6.093, 1.997, 7.268], [-2.039, -1.994, 7.269], [-6.036, -2.003, 7.276], [-10.048, -6.011, 7.33], [-7.969, -9.995, 8.622], [-7.93, -6.114, 8.714], [-8.044, -2.254, 8.812], [-4.027, -1.856, 8.83], [-4.016, -5.801, 8.838], [-8.092, 1.727, 8.85], [-3.983, -9.941, 8.981], [-7.874, -8.101, 9.955], [-4.028, 0.192, 10.051], [-4.004, -7.813, 10.036], [-8.031, -0.312, 10.088], [-8.048, -4.26, 10.124], [-4.049, -3.786, 10.173], [-7.912, 2.764, 10.978], [-9.868, -7.917, 11.19], [-6.03, 0.209, 11.351], [-10.11, -4.305, 11.39], [-3.717, -10.57, 11.424], [-1.985, 0.328, 11.443], [-5.95, -8.208, 11.459], [-6.089, -3.995, 11.458], [-2.006, -3.918, 11.486], [-7.009, -2.793, 13.24], [-7.01, 1.691, 13.232], [-3.044, -4.942, 13.302], [-7.061, -7.462, 13.336], [-1.592, -2.36, 13.314], [-5.667, -9.787, 13.333], [-3.072, -0.205, 13.393], [-10.982, -5.412, 13.391], [-4.282, -2.572, 13.414], [-4.298, 2.113, 13.429], [-4.303, -7.196, 13.442], [-8.298, -0.626, 13.446], [-8.277, -5.264, 13.462], [-0.244, 0.047, 13.474], [-9.682, -3.12, 13.465], [-9.678, -7.752, 13.477], [-5.662, -5.09, 13.503], [-5.659, -0.435, 13.519], [-5.68, 1.901, 15.48], [-5.668, -2.76, 15.482], [-1.667, -0.083, 15.478], [-8.311, 1.693, 15.429], [-1.662, -4.76, 15.485], [-5.686, -7.426, 15.497], [-4.352, -9.646, 15.456], [-2.948, -2.531, 15.451], [-9.684, -5.428, 15.509], [-6.996, -9.869, 15.473], [-8.297, -2.971, 15.475], [-4.29, -4.949, 15.499], [-8.303, -7.637, 15.505], [-2.992, -7.195, 15.515], [-7.001, -5.199, 15.527], [-10.987, -7.86, 15.525], [-7.023, -0.533, 15.529], [-4.303, -0.305, 15.535], [-7.676, 2.91, 17.537], [-3.666, 0.92, 17.55], [-3.662, -3.745, 17.545], [-3.676, -8.43, 17.541], [-7.672, -1.758, 17.558], [-7.674, -6.424, 17.56], [-10.353, -6.628, 17.572], [-6.367, -8.639, 17.557], [-2.361, -1.3, 17.546], [-2.346, -5.958, 17.562], [-6.347, 0.712, 17.565], [-6.346, -3.954, 17.569], [-8.992, -8.881, 17.554], [-4.976, -10.873, 17.545], [-8.969, 0.476, 17.539], [-8.981, -4.197, 17.557], [-4.991, -1.547, 17.562], [-4.986, -6.202, 17.553], [-7.037, 1.756, 19.648], [-3.029, -0.248, 19.644], [-3.032, -4.913, 19.647], [-11.038, -5.58, 19.648], [-7.033, -2.914, 19.656], [-7.03, -7.585, 19.651], [-8.313, -5.256, 19.65], [-4.308, -7.258, 19.644], [-0.311, 0.076, 19.641], [-8.316, -0.584, 19.646], [-4.311, 2.08, 19.648], [-4.306, -2.588, 19.65], [-9.675, -7.757, 19.657], [-5.672, -9.76, 19.65], [-1.67, -2.42, 19.65], [-9.674, -3.084, 19.659], [-5.672, -0.418, 19.659], [-5.67, -5.087, 19.66], [-11.021, -7.874, 21.724], [-7.013, -9.873, 21.727], [-3.011, -2.534, 21.733], [-3.014, -7.201, 21.731], [-7.018, -0.536, 21.73], [-7.014, -5.2, 21.73], [-8.329, -7.645, 21.73], [-4.327, -9.644, 21.727], [-8.332, 1.686, 21.734], [-8.328, -2.973, 21.736], [-4.325, -0.311, 21.729], [-4.323, -4.974, 21.732], [-9.673, -5.421, 21.736], [-5.67, -7.423, 21.737], [-1.67, -0.09, 21.736], [-1.669, -4.755, 21.739], [-5.672, 1.912, 21.735], [-5.67, -2.754, 21.74], [-7.671, 2.911, 23.784], [-3.671, 0.91, 23.781], [-3.673, -3.755, 23.794], [-3.673, -8.425, 23.786], [-7.668, -1.752, 23.796], [-7.67, -6.425, 23.784], [-10.36, -6.642, 23.788], [-6.362, -8.637, 23.798], [-2.358, -1.301, 23.803], [-2.356, -5.967, 23.802], [-6.359, 0.691, 23.796], [-6.36, -3.971, 23.803], [-8.983, -8.882, 23.798], [-4.986, -10.877, 23.791], [-8.985, 0.451, 23.814], [-8.985, -4.21, 23.802], [-4.983, -1.536, 23.807], [-4.985, -6.202, 23.8], [-7.015, 1.754, 25.879], [-3.055, -0.255, 25.893], [-3.034, -4.922, 25.893], [-11.034, -5.593, 25.87], [-7.009, -2.91, 25.892], [-7.033, -7.583, 25.891], [-8.303, -5.261, 25.887], [-4.332, -7.265, 25.883], [-0.324, 0.068, 25.87], [-8.28, -0.577, 25.922], [-4.309, 2.067, 25.888], [-4.331, -2.6, 25.896], [-9.674, -7.764, 25.89], [-5.676, -9.765, 25.893], [-1.672, -2.421, 25.898], [-9.673, -3.089, 25.892], [-5.673, -0.416, 25.925], [-5.674, -5.091, 25.919]]}, "structure_relaxed_in_r2scan": {"lattice_angstrom": [[-8.004, 4.002, 0.0], [-4.002, -12.006, 0.0], [0.336, 3.112, 43.415]], "species": ["Si", "Si", "Si", "Si", "Si", "Si", "Si", "Si", "Si", "V", "V", "V", "Si", "Si", "V", "V", "V", "Si", "V", "V", "Si", "Si", "Si", "Si", "V", "Si", "Si", "V", "Si", "V", "V", "Si", "Si", "Si", "Si", "V", "P", "P", "P", "P", "P", "P", "P", "In", "In", "In", "In", "In", "In", "In", "P", "P", "P", "P", "P", "P", "P", "Ga", "Ga", "Ga", "Ga", "Ga", "Ga", "Ga", "P", "P", "P", "P", "P", "P", "P", "In", "In", "In", "In", "In", "In", "In", "P", "P", "P", "P", "P", "P", "P", "Ga", "Ga", "Ga", "Ga", "Ga", "Ga", "Ga", "P", "P", "P", "P", "P", "P", "P", "In", "In", "In", "In", "In", "In", "In", "P", "P", "P", "P", "P", "P", "P", "Ga", "Ga", "Ga", "Ga", "Ga", "Ga", "Ga", "P", "P", "P", "P", "P", "P", "P", "In", "In", "In", "In", "In", "In", "In", "P", "P", "P", "P", "P", "P", "P", "Ga", "Ga", "Ga", "Ga", "Ga", "Ga", "Ga", "P", "P", "P", "V", "P", "P", "P", "P", "Si", "Si", "Si", "Si", "V", "V", "Si", "Si", "Si", "Si", "Si", "Si", "Si", "Si", "V", "V", "V", "V", "V", "V", "V", "Si", "V", "V", "Si", "Si", "V", "Si", "Si", "Si", "Si", "Si", "Si", "Si", "Si", "Si", "V", "V", "V", "V", "V", "V", "Si", "Si", "Si", "Si", "Si", "Si", "Si", "Si", "Si", "Si", "Si", "Si", "Si", "Si", "Si", "Si", "Si", "Si", "Si", "Si", "Si", "Si", "Si", "Si", "V", "V", "V", "V", "V", "V", "Si", "Si", "Si", "Si", "Si", "Si", "Si", "Si", "Si", "Si", "Si", "Si", "V", "V", "V", "V", "V", "V", "V", "V", "V", "V", "V", "V", "Si", "Si", "Si", "Si", "Si", "Si", "Si", "Si", "Si", "Si", "Si", "Si", "Si", "Si", "Si", "Si", "Si", "Si", "Si", "Si", "Si", "Si", "Si", "Si", "V", "V", "V", "V", "V", "V"], "cartesian_positions_angstrom": [[-8.626, -6.003, -15.456], [-11.361, -6.349, -15.447], [-3.356, -5.677, -15.445], [-8.635, -1.388, -15.432], [-7.376, 0.982, -15.42], [-4.674, 1.233, -15.406], [-3.31, -0.94, -15.435], [-0.624, -0.72, -15.398], [-7.335, -8.305, -15.365], [-9.982, -8.535, -15.405], [-2.022, -3.204, -15.414], [-10.013, -3.848, -15.407], [-4.685, -3.417, -15.397], [-4.662, -8.064, -15.37], [-5.959, -1.204, -15.356], [-6.03, -10.527, -15.331], [-5.988, -5.853, -15.362], [-7.295, -3.557, -15.246], [-8.168, -9.505, -13.435], [-3.839, -2.23, -13.483], [-1.267, -1.961, -13.407], [-6.715, 2.187, -13.39], [-10.676, -5.168, -13.393], [-9.172, -2.562, -13.376], [-3.833, -6.908, -13.371], [-9.318, -7.203, -13.389], [-5.076, -9.396, -13.334], [-8.143, -4.814, -13.327], [-2.717, -4.568, -13.32], [-8.048, -0.18, -13.302], [-3.891, -11.555, -13.324], [-6.931, -6.967, -13.314], [-5.155, -0.011, -13.194], [-5.149, -4.62, -13.258], [-2.786, 0.201, -13.195], [-6.524, -2.246, -12.972], [-5.663, -7.875, -11.687], [-10.013, -3.966, -11.548], [-6.586, -4.326, -11.537], [-10.077, -8.32, -11.554], [-1.769, -3.768, -11.465], [-6.517, -0.195, -11.438], [-1.477, 0.274, -11.393], [-10.034, -6.109, -10.024], [-9.959, -1.885, -9.974], [-6.046, -2.228, -9.958], [-1.955, -1.767, -9.919], [-6.07, 1.808, -9.828], [-5.983, -9.84, -9.844], [-5.968, -6.041, -9.76], [-4.012, -2.01, -8.433], [-8.021, -10.018, -8.356], [-3.916, -5.999, -8.333], [-8.064, -6.055, -8.354], [-8.003, -2.044, -8.34], [-3.958, -9.979, -8.318], [-8.04, 1.99, -8.269], [-8.034, -8.018, -7.015], [-8.012, -4.035, -7.036], [-8.007, -0.038, -7.013], [-3.961, -8.002, -7.005], [-3.982, -3.984, -7.045], [-4.015, -0.029, -7.053], [-0.006, 0.017, -7.007], [-10.016, -8.002, -5.704], [-9.985, -4.003, -5.7], [-2.003, -4.006, -5.716], [-6.002, -8.006, -5.736], [-5.994, -4.002, -5.741], [-5.999, -0.002, -5.725], [-2.022, -0.007, -5.728], [-6.003, 2.001, -4.164], [-10.005, -6.003, -4.164], [-2.001, -6.003, -4.164], [-6.003, -10.005, -4.164], [-6.003, -6.003, -4.164], [-6.003, -2.001, -4.164], [-2.001, -2.001, -4.164], [-8.004, -10.005, -2.616], [-8.004, -6.003, -2.616], [-8.004, -2.001, -2.616], [-4.002, -10.005, -2.616], [-4.002, -6.003, -2.616], [-4.002, -2.001, -2.616], [-8.004, 2.001, -2.616], [-8.004, -8.004, -1.308], [-8.004, -4.002, -1.308], [-8.004, 0.0, -1.308], [-4.002, -8.004, -1.308], [-4.002, -4.002, -1.308], [-4.002, 0.0, -1.308], [0.0, 0.0, -1.308], [-10.005, -8.004, 0.0], [-10.005, -4.002, 0.0], [-2.001, -4.002, 0.0], [-6.003, -8.004, 0.0], [-6.003, -4.002, 0.0], [-6.003, 0.0, 0.0], [-2.001, 0.0, 0.0], [-6.003, 2.001, 1.549], [-10.005, -6.003, 1.549], [-2.001, -6.003, 1.549], [-6.003, -10.005, 1.549], [-6.003, -6.003, 1.549], [-6.003, -2.001, 1.549], [-2.001, -2.001, 1.549], [-8.004, -10.005, 3.098], [-8.004, -6.003, 3.098], [-8.004, -2.001, 3.098], [-4.002, -10.005, 3.098], [-4.002, -6.003, 3.098], [-4.002, -2.001, 3.098], [-8.004, 2.001, 3.098], [-8.004, -8.004, 4.406], [-8.004, -4.002, 4.406], [-8.004, 0.0, 4.406], [-4.002, -8.004, 4.406], [-4.002, -4.002, 4.406], [-4.002, 0.0, 4.406], [0.0, 0.0, 4.406], [-10.036, -7.988, 5.726], [-10.017, -4.026, 5.716], [-2.007, -4.0, 5.702], [-5.978, -8.027, 5.698], [-5.997, -3.992, 5.69], [-6.022, -0.01, 5.711], [-1.984, -0.013, 5.706], [-5.963, -6.006, 7.207], [-5.881, -10.028, 7.266], [-2.021, -6.007, 7.243], [-6.092, 2.001, 7.26], [-2.037, -2.006, 7.267], [-6.033, -2.013, 7.269], [-10.058, -6.002, 7.334], [-7.989, -9.99, 8.618], [-7.956, -6.139, 8.73], [-8.048, -2.276, 8.792], [-4.027, -1.87, 8.812], [-4.012, -5.802, 8.811], [-8.084, 1.692, 8.827], [-4.004, -9.94, 8.959], [-7.955, -8.121, 9.998], [-4.01, 0.177, 10.029], [-4.064, -7.811, 10.013], [-8.018, -0.338, 10.066], [-8.075, -4.269, 10.113], [-4.072, -3.808, 10.152], [-8.105, 2.681, 10.986], [-10.001, -8.044, 11.2], [-5.995, 0.102, 11.311], [-10.14, -4.374, 11.356], [-3.767, -10.578, 11.439], [-2.0, 0.316, 11.422], [-5.991, -8.188, 11.423], [-6.106, -3.986, 11.436], [-2.01, -3.956, 11.458], [-7.009, -2.749, 13.223], [-6.986, 1.775, 13.212], [-3.039, -4.898, 13.326], [-7.045, -7.428, 13.307], [-1.565, -2.332, 13.281], [-5.62, -9.756, 13.329], [-3.074, -0.163, 13.385], [-10.99, -5.412, 13.375], [-4.263, -2.611, 13.433], [-4.272, 2.086, 13.408], [-4.299, -7.193, 13.431], [-8.264, -0.572, 13.452], [-8.24, -5.249, 13.443], [-0.237, 0.049, 13.48], [-9.69, -3.104, 13.411], [-9.687, -7.789, 13.476], [-5.633, -5.049, 13.508], [-5.639, -0.418, 13.499], [-5.653, 1.893, 15.482], [-5.666, -2.772, 15.476], [-1.664, -0.085, 15.48], [-8.302, 1.69, 15.426], [-1.645, -4.751, 15.476], [-5.679, -7.399, 15.486], [-4.336, -9.635, 15.458], [-2.94, -2.517, 15.455], [-9.662, -5.419, 15.484], [-6.979, -9.855, 15.455], [-8.3, -2.964, 15.453], [-4.283, -4.943, 15.514], [-8.284, -7.629, 15.494], [-2.977, -7.182, 15.494], [-7.0, -5.169, 15.523], [-10.96, -7.856, 15.524], [-6.992, -0.523, 15.527], [-4.288, -0.307, 15.531], [-7.665, 2.912, 17.537], [-3.646, 0.939, 17.553], [-3.648, -3.732, 17.557], [-3.661, -8.421, 17.544], [-7.665, -1.753, 17.559], [-7.655, -6.411, 17.562], [-10.35, -6.62, 17.564], [-6.359, -8.638, 17.549], [-2.36, -1.296, 17.545], [-2.349, -5.951, 17.55], [-6.342, 0.712, 17.568], [-6.345, -3.953, 17.571], [-8.956, -8.859, 17.549], [-4.948, -10.859, 17.539], [-8.949, 0.488, 17.538], [-8.959, -4.18, 17.548], [-4.962, -1.541, 17.556], [-4.96, -6.197, 17.553], [-7.028, 1.756, 19.661], [-3.021, -0.244, 19.655], [-3.024, -4.914, 19.659], [-11.032, -5.582, 19.658], [-7.03, -2.912, 19.667], [-7.023, -7.583, 19.66], [-8.295, -5.239, 19.658], [-4.286, -7.243, 19.656], [-0.29, 0.091, 19.648], [-8.298, -0.571, 19.655], [-4.29, 2.1, 19.658], [-4.289, -2.571, 19.663], [-9.658, -7.744, 19.664], [-5.658, -9.752, 19.66], [-1.654, -2.41, 19.657], [-9.659, -3.074, 19.666], [-5.658, -0.409, 19.666], [-5.656, -5.079, 19.668], [-11.013, -7.857, 21.747], [-7.005, -9.855, 21.751], [-3.003, -2.52, 21.753], [-3.006, -7.187, 21.754], [-7.01, -0.52, 21.751], [-7.009, -5.187, 21.752], [-8.314, -7.643, 21.751], [-4.311, -9.64, 21.75], [-8.318, 1.691, 21.755], [-8.315, -2.973, 21.757], [-4.309, -0.306, 21.749], [-4.31, -4.974, 21.754], [-9.661, -5.411, 21.749], [-5.658, -7.414, 21.752], [-1.658, -0.08, 21.747], [-1.657, -4.747, 21.753], [-5.659, 1.924, 21.751], [-5.659, -2.746, 21.754], [-7.657, 2.923, 23.82], [-3.657, 0.924, 23.818], [-3.66, -3.743, 23.824], [-3.663, -8.416, 23.824], [-7.66, -1.745, 23.826], [-7.664, -6.418, 23.822], [-10.36, -6.635, 23.814], [-6.366, -8.632, 23.825], [-2.36, -1.297, 23.82], [-2.358, -5.964, 23.824], [-6.362, 0.698, 23.819], [-6.362, -3.969, 23.826], [-8.958, -8.867, 23.824], [-4.96, -10.866, 23.811], [-8.96, 0.462, 23.833], [-8.96, -4.2, 23.823], [-4.959, -1.52, 23.826], [-4.961, -6.191, 23.825], [-7.015, 1.755, 25.928], [-3.032, -0.251, 25.925], [-3.031, -4.926, 25.931], [-11.03, -5.596, 25.922], [-7.006, -2.899, 25.927], [-7.028, -7.578, 25.94], [-8.288, -5.242, 25.933], [-4.321, -7.255, 25.932], [-0.295, 0.094, 25.917], [-8.258, -0.553, 25.967], [-4.303, 2.078, 25.935], [-4.312, -2.589, 25.926], [-9.664, -7.752, 25.924], [-5.65, -9.748, 25.92], [-1.657, -2.408, 25.918], [-9.667, -3.085, 25.915], [-5.669, -0.409, 25.956], [-5.662, -5.08, 25.961]]}}], "notes_on_the_results": {"notes": ["in cells 1, 2 and 3 the two interfaces together are rich in the semiconductor's anions, as the search could choose among a face's endings and add atoms; a real contact with fewer to draw on could have another barrier", "the search could add or remove atoms at the chemical potentials given, as if from a reservoir, and the interface energy includes what that gained; had the two crystals been their only source, with pure elements left over or the alloy's proportions shifted, the same cells would give 1.74 J/m², or less if those elements reacted in turn", "along (001) this ordered alloy is a stack of pure planes, and the search tried only three of each face's four endings, so which parent compound's layer meets the contact, and a surplus of up to a plane, may come from that limit or from only a slight preference"]}, "run_times": ["structure search with the learned potential PET-MAD, 3 runs (222 to 282 atoms): 1,266 to 1,661 s each on 16 vCPUs (AMD EPYC).", "r²SCAN relaxation in our DFT code (222 atoms): 387 s on 16 vCPUs (AMD EPYC).", "r²SCAN single point in our DFT code (222 atoms): 1,891 s on 16 vCPUs (Intel Xeon).", "r²SCAN relaxation in our DFT code, 2 runs (282 atoms): 363 to 725 s each on 60 vCPUs (AMD EPYC, Intel Xeon).", "r²SCAN single point in our DFT code, 2 runs (282 atoms): 210 to 252 s each on 60 vCPUs (AMD EPYC)."]}